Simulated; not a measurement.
{"formula": "GaTe", "space_group": "C2/m", "property": "an insulator's gap by self-consistent GW, the same whatever the starting functional", "method": {"name": "QSGW, starting from the crystal as relaxed in r²SCAN+rVV10", "program": "VASP 6.6.1; our DFT code", "as_run": ["QSGW, by VASP on top of our DFT code's G₀W₀, on the structure that r²SCAN+rVV10 relaxed in our DFT code, without spin–orbit coupling or phonons. Starting from HSE06, the levels and orbitals are iterated in both G and the screening."], "by_quantity": ["band gap, least direct gap: QSGW"], "in_general": "Quasiparticle self-consistent GW iterates the levels and orbitals until they reproduce themselves, so it doesn't depend on the starting functional. Its screening lacks the attraction between electrons and holes and is too weak, so its gaps were 0.55 eV wider than measured ones on average over 154 crystals (Großmann and colleagues, 2025). Spin–orbit coupling and phonons, which both narrow gaps, are left out. Our DFT code calculates the first step and VASP the further cycles. Our own scripts extrapolate the first step in plane waves and k-points, add the cycles' change, corrected for their coarse mesh, and interpolate onto denser bands."}, "notes": ["QSGW, by VASP on top of our DFT code's G₀W₀, on the structure that r²SCAN+rVV10 relaxed in our DFT code, without spin–orbit coupling or phonons. Starting from HSE06, the levels and orbitals are iterated in both G and the screening.", "Spin–orbit coupling on Te can narrow the gap by tenths of an eV or more where its p or d states form a band edge, above all a degenerate one."], "structure": {"cell": {"a": 17.595, "b": 4.084, "c": 10.542, "beta": 105.27}, "sites": [["Ga", "4i", 0.0629, 0, 0.0825], ["Ga", "4i", 0.2604, 0, 0.6987], ["Ga", "4i", 0.3623, 0, 0.5829], ["Te", "4i", 0.0409, 0, 0.3254], ["Te", "4i", 0.3395, 0, 0.3248], ["Te", "4i", 0.345, 0, 0.9481]], "relaxed_in": "r²SCAN+rVV10", "starting_structure": "a measured one from the Crystallography Open Database"}, "values": {"band_gap_by_QSGW_in_eV": 2.21, "least_direct_gap_by_QSGW_in_eV": 2.23}, "notes_on_the_results": {"notes": ["Band gap by QSGW: 2.21 eV, indirect, from the zone-boundary point k = (1, 0, −0.5) to a point near k = (0.96, 0, −0.34). At their nearest, the two edges' k-points lie 0.10 Å⁻¹ apart. The least direct gap is 2.23 eV, at a point near k = (1, 0, −0.39). Here k is in the reciprocal axes of the conventional cell.", "Between the two edge states HSE06 gives a gap of 1.67 eV, one step of GW from it gives 2.05 and QSGW gives 2.21."], "on_the_method": {"caveats": ["The numerical error is about ±0.18 eV, its largest part from interpolating between the mesh's k-points."], "uncertainty_of_the_calculation": {"band gap": "0.18 eV"}}}, "run_times": {"this_calculation": ["Our DFT code, G₀W₀@HSE06 quasiparticle energies with their ground state, 2 runs (12 atoms, 917 bands, 100 eV screening cutoff): 12 min (15 k-points) and 18 min (10 k-points) on 16 vCPUs (Intel Xeon).", "Our DFT code, G₀W₀@r²SCAN quasiparticle energies with their ground state (12 atoms, 3 k-points, 917 bands, 100 eV screening cutoff): 2.6 min on 4 vCPUs (Intel Xeon).", "Our DFT code, G₀W₀@r²SCAN quasiparticle energies with their ground state, 2 runs (12 atoms, 3 k-points): 65 s (1,004 bands, 105 eV screening cutoff) and 5.7 min (1,870 bands, 165 eV screening cutoff) on 16 vCPUs (Intel Xeon).", "Our DFT code, G₀W₀@r²SCAN quasiparticle energies with their ground state (12 atoms, 3 k-points, 3,590 bands, 260 eV screening cutoff): 7.0 min on 60 vCPUs (AMD EPYC).", "Our DFT code, r²SCAN+rVV10 single point with band energies, 2 runs (12 atoms, 36 k-points): 19 s (bands at 1 k-point) and 37 s (bands at 8 k-points) on 4 vCPUs."]}}